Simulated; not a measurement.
{"formula": "YCrAl5", "space_group": "P4/mmm", "property": "relaxed structure and formation energy", "method": {"name": "r²SCAN", "program": "dft", "known_error": "On magnetic metals in our tests, it missed measured formation enthalpies by 0.08 eV per atom and volumes by 2% on average. Its competing phases and elements may have used any of our builds. Put on one zero, their energies agreed within 0.13 meV per atom in nine of ten, but about one magnetic run in fifty ended in another state."}, "notes": ["A learned potential took the relaxation's first steps, and DFT finished it. No distortion of lower symmetry was looked for, except any that an order of spins or orbitals brings, so the crystal may be unstable against one.", "The hull is built from a list of measured and predicted phases of these elements, in the same method. Most of those were relaxed by a learned potential and then loosely by DFT, which in a few left the potential's cell as it was.", "In our tests the cohesive energies of 22 transition metals missed by 0.4 eV per atom on average, and a compound carries its elements' errors in proportion.", "The states at the Fermi level are averaged over about 0.1 eV.", "A label such as Al1 counts that element's sites, in the structure's order.", "Our list of phases has no other structure of this formula, so none was compared.", "r²SCAN puts the magnetic metals Cr, Fe and Co too low in energy beside many of their compounds, so one that has been made can seem unstable, most of all where that element is among its competing phases. In our tests, the formation energies of CoSb, Co₂P, Zr₂Co, HfCo₂, FeGe, FeSi and Cr₃Si lay about 0.1 to 0.2 eV per atom above measured ones, but those of Pt's alloys with Cr or Fe (CrPt₃, FePt, FePt₃ and Fe₃Pt) lay about as far below.", "r²SCAN can give a metal moments that are too large, or that the real one lacks, and can choose the wrong order."], "values": {"formation_energy_eV_per_atom": -0.249, "energy_above_hull_meV_per_atom": 115, "cohesive_energy_eV_per_atom": 3.9, "band_gap_eV": 0.0, "states_at_fermi_level_per_eV_per_atom": 0.36, "unenhanced_sommerfeld_coefficient_mJ_per_K2_per_mol_of_atoms": 0.85, "density_g_per_cm3": 3.52, "volume_Å3_per_atom": 18.58, "magnetic_order": "ferromagnetic", "kind_of_order_is_decided_in_this_method": true, "net_moment_μB_per_formula_unit": 2.87, "dimensions_of_bonding": 3, "is_polar": false, "nearest_neighbours_Å": {"Cr–Al": 2.56, "Al–Al": 2.76, "Y–Al": 3.01}, "neighbours": {"Y": "12 Al (8 at 3.01 and 4 at 3.05 Å)", "Cr": "8 Al at 2.56 Å [cube]", "Al1": "8 Al at 3.01 Å and 4 Y at 3.05 Å [cuboctahedron]", "Al2": "2 Cr at 2.56 Å, 7 Al (1 at 2.76, 2 at 3.01 and 4 at 3.05 Å) and 2 Y at 3.01 Å"}, "shortest_distances_of_other_pairs_Å": {"Y–Cr": 3.48}, "lowest_mixture_of_other_formulas": [{"formula": "CrAl3", "space_group": "I4/mmm", "share_of_atoms": 0.571, "formation_energy_eV_per_atom": -0.201, "structure_is_from": "the Materials Project"}, {"formula": "YAl2", "space_group": "Fd-3m", "share_of_atoms": 0.429, "formation_energy_eV_per_atom": -0.581, "structure_is_from": "the Materials Project"}], "energy_above_that_mixture_meV_per_atom": 115}, "structure": {"cell": {"a": 4.32, "c": 6.968}, "sites": [["Y", "1a", 0, 0, 0], ["Cr", "1b", 0, 0, 0.5], ["Al", "1c", 0.5, 0.5, 0], ["Al", "4i", 0, 0.5, 0.3017]], "relaxed_in": "r²SCAN", "before_relaxation": {"source": "a calculated one from the Alexandria database", "space_group": "P4/mmm", "cell": {"a": 4.304, "c": 7.01}, "sites": [["Y", "1a", 0, 0, 0], ["Cr", "1b", 0, 0, 0.5], ["Al", "1c", 0.5, 0.5, 0], ["Al", "4i", 0, 0.5, 0.304]]}}, "notes_on_the_results": {"notes": ["The formation energy is relative to hcp Y (ferromagnetic in r²SCAN, unlike the real metal; the moments lower that metal by about 40 meV per Y atom), antiferromagnetic bcc Cr and fcc Al."]}, "run_times": {"relaxation_and_ground_state": ["The learned potential PET-OMat, first guess at the structure, which DFT may not use (7 atoms): 7 s on 4 vCPUs (Intel Xeon).", "r²SCAN single point, 10 runs: from 6 s (7 atoms, 64 k-points, spin-polarised) to 25 s (7 atoms, 768 k-points, spin-polarised) on 4 vCPUs, summing to 2.4 min.", "r²SCAN single point, 2 runs (spin-polarised): 9 s (14 atoms, 384 k-points) and 14 s (28 atoms, 64 k-points, light settings) on 16 vCPUs (AMD EPYC).", "r²SCAN relaxation, 6 runs (spin-polarised): from 7 s (7 atoms, 294 k-points, 5 steps) to 14 s (14 atoms, 384 k-points, 4 steps) on 16 vCPUs, summing to 66 s.", "r²SCAN single point with band energies (7 atoms, 768 k-points, bands at 160 k-points, spin-polarised): 9 s on 16 vCPUs (AMD EPYC).", "Together these used 36 vCPU-minutes."]}}